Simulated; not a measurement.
{"formula": "Sc4Zr2In3N3", "space_group": "C2/c", "property": "electric field gradients and quadrupole couplings", "method": {"name": "r²SCAN", "program": "dft", "known_error": "In our tests on 74 crystals, 83 quadrupole couplings of various elements lay typically 10% from the measured ones, and within 25% four times in five, though small ones can be far off."}, "notes": ["The gradients are for atoms at rest. Vzz is the tensor's principal value of largest size. A coupling is the size of eQVzz/h, for the isotope's tabulated quadrupole moment Q (Stone, IAEA, INDC(NDS)-0833, 2021). A site's number counts its element's sites in the structure's order.", "Spin–orbit coupling is left out, which can move the gradients at and beside In. In our tests it moved some heavy elements' by next to nothing, and Bi's in Bi₂Se₃ by over half."], "values": {"sites": {"Sc1": {"Vzz_1e21_V_per_m2": 1.53, "asymmetry": 0.08, "isotope": "45Sc", "quadrupole_coupling_size_MHz": 8.14, "highest_NQR_line_MHz": 1.74}, "Sc2": {"Vzz_1e21_V_per_m2": 1.53, "asymmetry": 0.07, "isotope": "45Sc", "quadrupole_coupling_size_MHz": 8.15, "highest_NQR_line_MHz": 1.75}, "Zr": {"Vzz_1e21_V_per_m2": 3.64, "asymmetry": 0.16, "isotope": "91Zr", "quadrupole_coupling_size_MHz": 15.5, "highest_NQR_line_MHz": 4.62}, "In1": {"Vzz_1e21_V_per_m2": -28.9, "asymmetry": 0.0, "Vzz_axis": "at 37° to its shortest bond (to Zr)", "isotope": "115In", "quadrupole_coupling_size_MHz": 540, "highest_NQR_line_MHz": 89.9}, "In2": {"Vzz_1e21_V_per_m2": -28.7, "asymmetry": 0.0, "Vzz_axis": "at 37° to its shortest bond (to Zr)", "isotope": "115In", "quadrupole_coupling_size_MHz": 535, "highest_NQR_line_MHz": 89.2}, "N1": {"Vzz_1e21_V_per_m2": -0.28, "asymmetry": 0.17, "isotope": "14N", "quadrupole_coupling_size_MHz": 0.136, "highest_NQR_line_MHz": 0.108}, "N2": {"Vzz_1e21_V_per_m2": -0.12, "asymmetry": 0.7, "isotope": "14N", "quadrupole_coupling_size_MHz": 0.062, "highest_NQR_line_MHz": 0.057}}}, "structure": {"cell": {"a": 9.846, "b": 5.69, "c": 15.169, "beta": 102.52}, "sites": [["Sc", "8f", 0.1101, 0.0818, 0.0807], ["Sc", "8f", 0.2224, 0.0844, 0.4193], ["Zr", "8f", 0.0568, 0.4161, 0.9193], ["In", "4e", 0, 0.9149, 0.25], ["In", "8f", 0.1658, 0.4173, 0.2497], ["N", "4c", 0.25, 0.25, 0], ["N", "8f", 0.0837, 0.2488, 0.5]], "relaxed_in": "r²SCAN", "starting_structure": "a calculated one from the Open Quantum Materials Database"}, "ground_state": {"method": "r²SCAN", "program": "dft", "energy_above_hull_meV_per_atom": 30, "magnetic_order": "none"}, "notes_on_the_results": {"notes": ["By Löwdin's projections, In1's p orbital along the axis of Vzz holds 1.13 electrons, and the two across it 0.64 each on average; In2's p orbital along the axis of Vzz holds 1.13 electrons, and the two across it 0.64 each on average. These counts move charge from anions to cations, so they compare only between sites with like neighbours, and to about 0.03 electron. In our tests such counts followed large changes of a gradient, but not always those of about 10%.", "At Sc1, Sc2, Zr, N1 and N2, a coarser mesh of k-points may change the gradient by up to a quarter, or by 0.04 × 10²¹ V/m² where it is small."]}, "run_times": {"this_property": ["r²SCAN single point with electric field gradients, 2 runs (24 atoms): 19 s (225 k-points) and 36 s (484 k-points) on 16 vCPUs (AMD EPYC).", "r²SCAN single point (24 atoms, 225 k-points): 27 s on 16 vCPUs (AMD EPYC).", "Together these used 22 vCPU-minutes."]}}